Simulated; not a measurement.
{"film": "amorphous In–Ga oxide (In:Ga = 1:2)", "defect": "an oxygen vacancy", "series": "Oxygen vacancies in amorphous In–Ga oxide (In:Ga = 1:2), from site to site", "method": "Plane-wave PAW DFT in our DFT code, at the one k-point (¼, ¼, ¼) and at the film's own fixed lattice. r²SCAN found the structures, with the middle of a smooth cutoff at 330 eV in the searches and then at 540 eV. HSE06, DD-PBE0 and HISS are single points at those structures, at 510 eV. DD-PBE0 has 1/ε∞ = 0.284 of exact exchange, by the film's calculated ε∞, and HISS is a double range-separated hybrid. An even number of electrons was relaxed without spin, and then tested for a lower magnetic state in r²SCAN, but in the hybrids only at saddles with a narrow gap. \"HSE06, relaxed\" is no single point, but has each structure converged again in HSE06. At each charge DFT relaxed starting structures about the site, and for a full shell that stayed there a learned potential proposed more. The lowest form at the site was taken, which needn't be the lowest in the cell. Where hops were searched, it then settled, step by step, into any lower minimum that it reaches with its electrons kept, either over less than 0.2 eV or, if that minimum is no hop away, by a way no higher than its lowest hop. Values are for the settled form unless they say otherwise. A vacancy lies at that O site of the perfect film which is left over when all O are matched to those by the least movement, so it can move while trapped electrons stay on some of the same metals. An ionised one often settles at another site, and its main level then includes that move. Annealing, which wasn't done, would let an ionised one find lower sites and the glass close up further about it, and so raise its levels. A formation energy has the Fermi level at the conduction edge, counts O from ½O₂ and H from ½H₂ at rest, and has Kumagai and Oba's correction for a charge's images. A level (q/q′) is the Fermi level at which those charges tie. Levels are counted from the same method's conduction edge in the perfect cell, with its atoms at rest, so a negative one is in the gap and a positive one in the band. That edge is at Γ, from a 2×2×2 mesh. Electrons that spread over more than a quarter of the atoms are the band's, and give no value. Atoms' shares and charges, lengths and harmonic wavenumbers are r²SCAN's. A free energy adds the ideal gas and three modes for each atom that comes or goes, and no other change in the film's vibrations or edges. To see whether the glass itself had relaxed, each full shell's form was undone, with any missing O put back in the best of up to 25 holes. A form one hop away wasn't, and may include such a gain. It's the end of one of the lowest few hops, and others may end lower. In, Ga and Zn count as bonded to O within 2.65, 2.35 and 2.5 Å, and to H within 2.45, 2.2 and 2.25. A bond to O is broken or made if it passes that by 0.15 Å on both sides. Coordinates are in Å from the O, the vacant site, the H or the middle of two H.", "film's_making": "The film is modelled by 8 cubic, periodic and stoichiometric cells of 180 atoms, with no surface and no hydrogen of their own. A learned potential cooled each from a melt, at 10 K/ps from 1,900 to 700 K, at no pressure. r²SCAN relaxed the cells to zero pressure, though a cube keeps a shear stress of about 1 GPa, and aged them: it put a vacancy (neutral, and +2) or a proton at each O, or a hydride beside each metal atom, relaxed, undid that and relaxed again, and kept any form that was over 0.04 eV lower with no O–O or metal–metal bond. A wider search can still find lower ones. A sputtered or ALD film isn't made so, and its structure may differ.", "known_errors": "At 34 sites r²SCAN's search was repeated with twice the effort and another seed. Of their 60 forms, 49 kept their energy within 0.05 eV. Seven came out lower, by up to 0.4 eV (about 30% of r²SCAN's gap), and four higher, by up to 0.75. Forms in five compositions were relaxed again in cells eight times as large, in r²SCAN at the lower cutoff and with no new search. Some bare vacancies then gave their electrons to the band, and fell by 0.4 to 1.5 eV (30% of r²SCAN's gap or more), so the small cell can hold forms that a film wouldn't. They were all three neutral ones whose filled level lay within 0.3 eV of the conduction edge, three of 13 from there to 0.7, and seven of nine at +1 within 0.6, but none of 13 deeper forms. With electrons kept at the defect, 39 levels moved by 0.05 eV (root mean square; 4% of that gap), and 81 formation energies by 0.06, but 20 others, in which more than five atoms move over 0.5 Å, by 0.18 (15%). At the same structures, 16 r²SCAN levels differed in VASP by 0.04 eV, and 40 formation energies by 0.07 (root mean squares; 3 and 5% of the gap). From each method's conduction edge, 29 levels lay on average 0.57 eV higher in r²SCAN than in the RPA with G₀W₀'s edge, and 0.40 higher in HSE06 (19 and 14% of G₀W₀'s gap). DD-PBE0's and HISS's differed from the RPA's by 2 and 5% of it (root mean squares), though their gaps are 17% wider. Where the ionised vacancy barely stays at its site, how far it settles depends on the search. ", "lab_check": "We found no measured thermodynamic level or formation energy of this defect in an amorphous film, so those and their trends with composition are unchecked. In crystalline ZnO, each method makes the vacancy deep, with no stable +1 charge, as is observed. Its filled level's depth there was 32% (1.0 eV) less than its absorption peak's energy in HSE06, which misses our bar of 0.8 eV, and 9 to 11% less in DD-PBE0 and HISS. With no bar set, 53 neutral vacancies' filled levels in amorphous InGaZnO₄ were compared with the mean optical depths of states in two sorts of transistor, which were put down to vacancies only by comparison with DFT. On average HSE06's were 17 and 31% too shallow, DD-PBE0's 36 and 13% too deep, and HISS's within 15%. HSE06's gap of amorphous InGaZnO₄ is 21% under measured ones, and DD-PBE0's and HISS's are 8 to 9% over.", "cell": {"atoms": "In24 Ga48 O108", "side_Å": 13.02, "film's_density_g/cm³": 5.82}, "site": "cell 1, site 135 (InGa3), an O that was chosen at random, apart from its cell's others", "that_O_in_the_perfect_film": {"its_metals_(and_how_many_O_each_has)": "Ga at 1.96 Å (5 O), Ga at 2.02 Å (5 O), In at 2.14 Å (5 O), Ga at 2.24 Å (6 O)", "Bader_charge_e": -1.3, "electron's_potential_energy_over_the_mean_at_O_eV": -0.51, "atoms_within_3.5_Å_xyz": "O 0.00 0.00 0.00; Ga -0.02 -1.46 1.30; Ga 1.47 1.27 0.53; In -1.84 0.84 -0.71; Ga 1.34 -1.00 -1.49; O 0.83 0.84 2.28; O 1.52 -2.14 -0.04; O 2.63 0.27 -0.74; O -0.38 -2.06 -1.95; O -2.70 -1.01 -0.15; O 0.84 0.22 -2.84; O -1.18 2.83 -0.75; O 1.49 2.79 -0.55; Ga -1.88 -2.46 -0.89; O -0.91 -3.07 0.59; O -1.25 -1.43 2.79; O -2.02 1.30 2.40; O 1.25 -2.15 2.44; O -1.99 0.42 -2.84"}, "cell's_gap_eV": {"r²SCAN": 1.71, "HSE06": 2.76, "DD-PBE0": 3.79, "HISS": 3.72, "HSE06, relaxed": 2.85}, "calculated_static_permittivity_in_the_correction": 12.8, "charges": [{"charge": "+2", "starting_structures": "30, of which 15 went to another place or bonding", "has_settled_at_another_O_site": {"its_metals_(and_how_many_O_each_has)": "Ga at 1.84 Å (4 O), Ga at 1.91 Å (5 O), In at 2.10 Å (6 O)", "Bader_charge_e": -1.3, "electron's_potential_energy_over_the_mean_at_O_eV": -0.44}, "from_the_chosen_site_Å": 2.57, "film's_change": {"furthest_move": "O by 2.11 Å", "move_over_0.5_Å": "6 O and 1 In", "bonds_broken": "3 In–O and 5 Ga–O", "bonds_made": "3 In–O and 3 Ga–O"}, "atoms_within_3.5_Å_xyz": "O 0.29 0.59 1.69; Ga 0.72 0.43 -1.90; O -0.83 -0.58 -1.83; In 1.77 -0.72 0.97; Ga -1.46 1.01 1.35; O 2.05 0.58 -0.68; Ga -0.82 -2.29 -0.96; O 0.59 -2.61 0.25; O -2.84 0.40 0.31; O -2.01 -2.29 0.52; O -1.12 2.76 1.10; O 0.69 -1.63 2.84; Ga -0.11 -0.08 3.43", "formation_energy_eV": {"r²SCAN": 3.61, "HSE06": 3.69, "DD-PBE0": 4.57, "HISS": 4.55, "HSE06, relaxed": 3.76}, "of_which_the_images'_correction_in_r²SCAN_eV": 0.4, "a_lower_form_one_hop_away": {"hop": "the vacancy moves", "barrier_in_r²SCAN_eV": 1.01, "formation_energy_eV": {"r²SCAN": 2.53, "HSE06": 2.79, "DD-PBE0": 3.7, "HISS": 3.77, "HSE06, relaxed": 2.78}}, "formation_energy_at_the_chosen_site,_before_it_settles_eV": {"r²SCAN": 4.36, "HSE06": 4.57, "DD-PBE0": 5.52, "HISS": 5.8, "HSE06, relaxed": 4.62}}, {"charge": "+1", "starting_structures": "8, of which 4 gave electrons to the conduction band", "trapped_electrons": {"of_the_highest_filled_level": "In with 4 O has 29% (and gains 0.44 e), Ga with 4 O has 4% (and gains 0.09 e)", "closest_of_those_metals": "In–Ga at 3.67 Å, against 3.56 in the perfect film"}, "film's_change": {"furthest_move": "O by 0.82 Å", "move_over_0.5_Å": "2 O", "bonds_broken": "1 In–O", "bonds_made": "2 Ga–O"}, "trapped_electrons'_Kohn–Sham_level_eV": {"r²SCAN": -0.54, "HSE06": -1.0, "DD-PBE0": -1.89, "HISS": -1.48, "HSE06, relaxed": -1.04}, "formation_energy_eV": {"r²SCAN": 4.54, "HSE06": 4.52, "DD-PBE0": 5.04, "HISS": 5.32, "HSE06, relaxed": 4.56}, "of_which_the_images'_correction_in_r²SCAN_eV": 0.1}, {"charge": "0", "starting_structures": "35, of which 6 gave electrons to the conduction band", "trapped_electrons": {"of_the_highest_filled_level": "In with 4 O has 24% (and gains 0.73 e), Ga with 4 O has 13% (and gains 0.37 e)", "closest_of_those_metals": "In–Ga at 2.91 Å, against 3.56 in the perfect film"}, "film's_change": {"furthest_move": "O by 0.88 Å", "move_over_0.5_Å": "2 O and 1 In", "bonds_broken": "2 In–O", "bonds_made": "2 In–O and 1 Ga–O"}, "atoms_within_3.5_Å_xyz": "In -1.57 0.80 0.11; Ga -0.09 -1.40 1.32; Ga 1.65 1.46 0.57; O 0.76 0.71 2.04; Ga 1.34 -0.99 -1.64; O 1.40 -2.03 -0.07; O 2.49 0.34 -0.72; O -0.48 -1.68 -1.99; O -2.82 -1.00 -0.22; O 0.87 0.36 -2.89; O -1.08 2.80 -0.67; Ga -1.88 -2.34 -0.96; O -0.95 -3.04 0.53; O -1.96 1.25 2.43; O 1.60 2.93 -0.52; O 1.18 -2.20 2.43; O -1.33 -1.53 2.85", "trapped_electrons'_Kohn–Sham_level_eV": {"r²SCAN": -0.88, "HSE06": -1.46, "DD-PBE0": -2.36, "HISS": -1.98, "HSE06, relaxed": -1.56}, "formation_energy_eV": {"r²SCAN": 4.28, "HSE06": 4.03, "DD-PBE0": 4.12, "HISS": 4.51, "HSE06, relaxed": 4.03}, "a_lower_form_one_hop_away": {"hop": "the vacancy moves", "barrier_in_r²SCAN_eV": 1.09, "formation_energy_eV": {"r²SCAN": 3.89, "HSE06": 3.69, "DD-PBE0": 3.79, "HISS": 4.21, "HSE06, relaxed": 3.69}}}], "level_(+2/0)_from_the_conduction_edge_eV": {"r²SCAN": 0.33, "HSE06": 0.17, "DD-PBE0": -0.23, "HISS": -0.02, "HSE06, relaxed": 0.13}, "that_level_with_the_lower_forms_one_hop_away_eV": {"r²SCAN": 0.68, "HSE06": 0.45, "DD-PBE0": 0.04, "HISS": 0.22, "HSE06, relaxed": 0.46}, "stable_charge_at_the_conduction_edge,_before_any_hop": {"r²SCAN": "+2", "HSE06": "+2", "DD-PBE0": "0", "HISS": "0", "HSE06, relaxed": "+2"}, "those_methods_agree_on_it": false, "levels_with_every_charge_at_the_chosen_site_eV": {"(+2/0)": {"r²SCAN": -0.04, "HSE06": -0.27, "DD-PBE0": -0.7, "HISS": -0.65, "HSE06, relaxed": -0.3}, "(+2/+1)": {"r²SCAN": 0.17, "HSE06": -0.05, "DD-PBE0": -0.49, "HISS": -0.48, "HSE06, relaxed": -0.06}, "(+1/0)": {"r²SCAN": -0.26, "HSE06": -0.49, "DD-PBE0": -0.92, "HISS": -0.81, "HSE06, relaxed": -0.53}}, "correlation_energy_U_there,_the_second_electron's_level_less_the_first's_eV": {"r²SCAN": -0.43, "HSE06": -0.44, "DD-PBE0": -0.43, "HISS": -0.34, "HSE06, relaxed": -0.47}, "notes": ["At charge +1, in r²SCAN, the highest filled level lies over the conduction edge or within 0.6 eV of it, so in a larger cell the band may take its electrons.", "In DD-PBE0 and HISS, the other charge is the stable one after that hop."], "note_on_the_runs": "A run of rough relaxations has up to four, with the time of all and the steps of the longest.", "run_times": ["rough r²SCAN relaxations of a search, in our DFT code, 7 runs (179 atoms): 215 to 379 s each on 8 vCPUs (AMD EPYC).", "relaxations with a learned potential, and not DFT, 2 runs (179 atoms): 4 to 7 s each on one shared H100.", "rough r²SCAN relaxations of a search, in our DFT code, 40 runs (179 to 180 atoms): 99 to 2,457 s each on 4 vCPUs (AMD EPYC, Intel Xeon).", "r²SCAN relaxation and single point, in our DFT code, 5 runs (179 to 180 atoms): 162 to 1,136 s each on 8 vCPUs (AMD EPYC, Intel Xeon).", "single points in HSE06, DD-PBE0, HISS, with the search for lower states, in our DFT code, 4 runs (179 atoms): 42 to 141 s each on one H100.", "HSE06 relaxation and single point, in our DFT code, 4 runs (179 atoms): 25 to 63 s each on one H100.", "the molecule O₂ in each method, in our DFT code (2 atoms): 44 s on one H200.", "r²SCAN force constants by finite differences, in our DFT code (180 atoms): 390 s on 8 vCPUs (Intel Xeon).", "rough r²SCAN relaxations of a search, in our DFT code (180 atoms): 9 s on one H200.", "r²SCAN relaxation and single point, in our DFT code (180 atoms): 16 s on one H200.", "single points in HSE06, DD-PBE0, HISS, with the search for lower states, in our DFT code (180 atoms): 53 s on one H200.", "HSE06 relaxation and single point, in our DFT code (180 atoms): 28 s on one H200.", "single points in r²SCAN, HSE06, DD-PBE0, HISS, with the search for lower states, in our DFT code (180 atoms): 131 s on one H200.", "single points in HSE06, with the search for lower states, in our DFT code (180 atoms): 37 s on one H200."]}